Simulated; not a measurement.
{"title": "H• breaking the last Si–Ge back bond of (*Ge)SiCl₃, from the Si side, on Si₀.₅Ge₀.₅(100)-(2×1), with one Cl on each dimer atom (after 2 Cl₂), at site 4", "sort": "a radical's attack on the last back bond", "process": "chemical etching, by neutral molecules or atoms in a vacuum, with no ions, light or solvent", "equation": "(*Ge)SiCl₃ + H(g) → *Ge• + SiHCl₃(g)", "notation": "A star marks an atom that is bound to the rest of the solid, a dot a dangling bond, and (g) one molecule or atom in the gas.", "surface": "Si₀.₅Ge₀.₅(100)-(2×1), with one Cl on each dimer atom. The surface had already been through (*Ge)₂(*GeCl)SiCl + Cl₂(g) → (*Ge)₂SiCl₂ + *GeCl₂. Then came (*Ge)₂SiCl₂ + Cl₂(g) → (*Ge)SiCl₃ + *GeCl. Each earlier step gave the lowest such product that a search found, whatever its barrier.", "molecules": ["H, hydrogen atom"], "series": [{"series": "A radical breaks one of a surface atom's bonds (the surface: Si₀.₅Ge₀.₅(100)-(2×1), with one Cl on each dimer atom; the site: 4; the bond: to *Ge (a back bond); the atom's end groups: Cl₃; the atom's bonds to the solid: 1; the atom that the radical attacks: the reacting one; the earlier steps: 2 × Cl₂)", "what_changes": "the etchant", "here": "H"}, {"series": "A radical breaks one of a surface atom's bonds (the etchant: H; the atom's end groups: Cl₃; the atom's bonds to the solid: 1; the atom that the radical attacks: the reacting one; the earlier steps: 2 × Cl₂; the kind of bond: one to the solid)", "what_changes": "the surface and its site", "here": "Si₀.₅Ge₀.₅(100)-(2×1), with one Cl on each dimer atom; site 4; (*Ge)SiCl₃; bond to *Ge (a back bond)"}, {"series": "A radical breaks one of a surface atom's bonds (the etchant: H; the surface: Si₀.₅Ge₀.₅(100)-(2×1), with one Cl on each dimer atom; the site: 4; the atom's end groups at first: Cl; the atom that the radical attacks: the reacting one; the kind of bond: one to the solid; the earlier steps' gas: Cl₂)", "what_changes": "the number of earlier steps on that atom, and where an atom has unlike bonds the one that breaks", "here": "2, (*Ge)SiCl₃, bond to *Ge (a back bond)"}, {"series": "A radical breaks one of a surface atom's bonds (the etchant: H; the surface: Si₀.₅Ge₀.₅(100)-(2×1), with one X on each dimer atom; the site: atom 53, (*Ge)SiX₃; the bond: to *Ge (a back bond); the atom's end groups: X₃; the atom's bonds to the solid: 1; the atom that the radical attacks: the reacting one; the earlier steps: 2 × X₂)", "what_changes": "the halogen X", "here": "Cl"}], "method": {"slab": "The slab was cut from the bulk crystal, with 7 atomic layers and an H-capped back. The lowest 2 layers and their H are held. For this record DFT relaxed all but the 32 held atoms of the slab's 84 (Ge₂₈Si₂₈H₁₆Cl₁₂), in a periodic cell of 11.07 by 11.07 Å at 90° (1.22 nm²) that is 27.5 Å high. The cell's sides and the held atoms' places were set beforehand, with our DFT code, another plane-wave PAW code.", "dft": "Plane-wave PAW DFT in VASP 6.6.1, with a cutoff of 500 eV, a 2×2 mesh of k-points shifted from Γ by 0.5 and 0.5 of a step, Gaussian smearing of 0.01 eV and a dipole correction. Each gas is one molecule in a box, at the same cutoff. The PAW datasets are VASP's Cl_h, Ge_GW, Ge_d, H_GW and Si, whose projectors are applied in real space on slabs. Of an element's two, the one with the d shell as valence is for its atoms in the bonds that the search named, those that leave, those bound to N, O or F before the step, and a gas's. Structures were converged on r²SCAN+rVV10's own forces, to 0.03 eV/Å unless a doubt says otherwise, by our optimiser, in which a learned potential only chooses the next point. Each energy is then a single point from a fresh start, with its total moment held at a whole number. Where a closed shell on a slab had orbitals that polarise easily, or a narrow gap, a start with opposed moments was tried too, and a triplet if that won, if the gap was narrow or, in r²SCAN+rVV10, if one atom had filled and empty levels close together. A molecule with a small gap was tried at other total moments. Other methods began from r²SCAN+rVV10's moments, and on a slab kept an open shell's total. The lowest state is given, and that search can miss a lower one. The values in HSE06-D3(BJ), rev-vdW-DF2 and RPBE are such single points on r²SCAN+rVV10's structures, and not those methods' own minima or saddles. RPBE has no dispersion term, so can put a state that dispersion binds, as it does a large adsorbed molecule, far too high. Short launches in RPBE start each run, seed its spins, and print the charges of r²SCAN+rVV10's orbitals, which they then hold still. Their energies and forces, of which VASP can warn, aren't used. HSE06's exact exchange is on VASP's coarser grid (PRECFOCK = Fast), which by an estimate puts about 1% of such cases off by 0.02 to 0.05 eV, or over 10% of a small value.", "search": "Paths were searched with the potential PET-MAD (PET-MAD-S 1.6, learned from r²SCAN without spin), with D3(BJ) added. From 1 choice of reacting atoms it relaxed 80 poses with the bonds half made, tried to climb from 0 of them to saddles, and drove the bonds from 26 other starts, and found 0 paths. One of the lowest paths was then tried in DFT. A path, or another reaction altogether, may exist. Beside those counts, a second search from 20 new starts, with another learned potential, offered DFT one further path. Paths that begin after some other reaction were refused. The lowest product was also sought by a second search, from new starts. In a further try DFT led the etchant to the bond along 5 open lines, which PET-MAD had helped to choose. On a line, one of the etchant's atoms was held near points 0.2 Å apart while the rest relaxed roughly, and was then let go. Saddles were sought freely from the humps of any line that ended as asked. Of 5 starts, 1 gave the step's new bonds with no other change, and 4 took the etchant to another atom or bond. On 1 line of the former, the saddle that was found led elsewhere. That gave no whole path that could be used.", "zero_point_terms": "They are harmonic, from the vibrations of 10 atoms at and around the reacting bonds, with all the others held. DFT's are from central differences of 0.03 Å, which soften the turning of an X–H, so that a free H₂'s or HF's reads up to about 200i cm⁻¹. "}, "known_errors": ["For five abstractions of H from silanes and germane by H or Br atoms in the gas, whose measured activation energies are 0.03 to 0.22 eV, r²SCAN+rVV10 and HSE06-D3(BJ) gave no barrier, and CCSD(T) on r²SCAN+rVV10's paths was 67% too low, so all missed our mark. The highest step of one atom's removal didn't predict the measured activation energies of eight whole etches of Si and SiO₂, and missed our mark. Three of those, all by halogens or their atoms, had a stage for which no path to a stable product was found, and the other five were off by 0.8 eV on average (about 80%). These checks, and any counts of repeated searches, are from calculations in our DFT code, another code. The quickest 26 of 28 steps that were searched afresh in both codes had the same sort of outcome, though in one a search found only a part of the path. Their r²SCAN+rVV10 barriers and other energies differed by a mean 0.018 eV (under 2%), and by at most 0.05 eV but for two reaction energies (0.13 and 0.28 eV), whose searches probably found different products. The other 2 weren't compared.", "In a random 44 steps with a whole barrier, a harder search from another seed moved that by a mean 0.04 eV (3%), and lowered no highest saddle by over 0.05 eV, but in two it found only a barrier 0.3 or 0.5 eV (5 or 48%) higher. Of eight with a partial or stray path, it lowered one by 1.05 eV (75% of those barriers' mean). Of 11 with no barrier, it gave a saddle in one. ", "Energies are electronic ones, extrapolated to no smearing, with no zero-point, thermal or entropy terms and no spin–orbit coupling. They hold for this slab and coverage, and the slab's size wasn't varied for this case.", "A surface that earlier steps prepared may not be in its lowest form. ", "So the lack of a path doesn't show that this step is hard.", "The earlier steps leave the group in a pit, where its neighbours' new atoms can press on it, and its leaving relieves that strain. "], "doubts": ["Semilocal DFT spreads an unpaired electron too widely, which usually lowers a radical's barriers, and can remove them.", "The alloy is one random arrangement, with each layer half Ge and every dimer Si–Ge, whereas Ge gathers at a real face.", "Some of these results are doubtful; see the notes after them."], "reacting_bonds": {"mechanism_searched": "The radical binds to the reacting Si atom, and the bond parts. An attack on the bond's other atom is another step.", "where_the_product's_search_began": "directly", "bonds_to_form": ["Si53–H85"], "bonds_to_break": ["Si53–Ge45"]}, "outcome": "No path for this step was found, so the barrier is unknown. The search ended thus: “It reacted in another way first.” The product is the lowest that a separate search with the potential found, relaxed by DFT. That was the first search's, and a lower one was then found. One line along which DFT led the etchant did end with the step's bonds made and parted, though it gave no saddle that leads there. In r²SCAN+rVV10 its rough points rose by up to 0.80 eV, and its top lay at +0.73 eV from the reactants apart. So from that line's start the barrier is probably no higher than that rise.", "values": [{"quantity": "barrier", "definition": "No path was found.", "eV": null}, {"quantity": "adsorption energy", "definition": "The energy of the adsorbed complex less that of the reactants apart. It's negative where the gas binds, before it reacts. Only places near the reacting sites were searched.", "eV": {"r²SCAN+rVV10": -0.06, "HSE06-D3(BJ)": -0.03, "rev-vdW-DF2": -0.07, "RPBE": 0.05}, "agreement": "The slab's 3 methods with dispersion agree on the sign, and span 0.04 eV. RPBE, without dispersion, has the opposite sign to r²SCAN+rVV10.", "zero_point_term_to_add_eV": {"r²SCAN+rVV10": 0.02}}, {"quantity": "reaction energy, with further reactions", "definition": "The energy of the products apart less that of the reactants apart. It's negative where the step releases energy. It isn't that of the equation as written, since other bonds have changed too (in the surface after the step, Ge46–Cl84 parted).", "eV": {"r²SCAN+rVV10": -3.61, "HSE06-D3(BJ)": -3.39, "rev-vdW-DF2": -3.49, "RPBE": -5.31}, "agreement": "The slab's 3 methods with dispersion agree on the sign, and span 0.22 eV, or 6% of r²SCAN+rVV10's value. RPBE, without dispersion, has the same sign as r²SCAN+rVV10.", "zero_point_term_to_add_eV": {"r²SCAN+rVV10": 0.22}}, {"quantity": "reaction energy to the lowest product found", "definition": "The same equation's energy, to the lowest product of a separate search over sites and conformers, which a learned potential proposed and DFT relaxed. No path to that product was calculated. This case's series take this value. Its route or site: directly. In it Ge45 is bonded to Si37, Si40 and Ge52.", "eV": {"r²SCAN+rVV10": -3.65, "HSE06-D3(BJ)": -3.42, "rev-vdW-DF2": -3.51, "RPBE": -5.36}, "agreement": "The slab's 3 methods with dispersion agree on the sign, and span 0.23 eV, or 6% of r²SCAN+rVV10's value. RPBE, without dispersion, has the same sign as r²SCAN+rVV10."}], "states": {"about": "All of these are r²SCAN+rVV10's, unless a key names another method. An atom's number is its place in the cell, and a bonded neighbour is any atom within about 1.3 times the sum of the covalent radii, which at a saddle can be a mere contact. Energies count from the surface before the step, with any arriving gas far away. Stiff vibrations are the harmonic ones above 1300 cm⁻¹, of the atoms around the reacting bonds alone. An atom's moment is that within its Voronoi cell. A slab's gap and edges are those of the whole thin slab at its k-points, surface states and underside included, so they aren't the material's own. Those points omit Γ, so they can overstate even the slab's gap, and serve only to compare states. Where a molecule has no bound empty level, its LUMO is a state of its box. The dipole is the whole cell's, and is positive where its positive end is on top. Bader's charges are left out where their basins were doubtful, and on a slab with covalent bonds between like atoms, where their signs can mislead. Hirshfeld's are on another scale, and are usually several times smaller. ", "in_order": [{"state": "the surface before the step", "is": "a minimum", "lengths_Å": {"Si53–Ge45": 2.55}, "bonded_neighbours_Å": {"Ge45": "Si37 2.47, Si40 2.52, Si53 2.55, Ge52 2.48", "Si53": "Cl83 2.07, Cl77 2.07, Cl81 2.08, Cl84 2.69, Ge45 2.55"}, "hirshfeld_charges_e": {"Ge45": -0.01, "Si53": 0.24}, "gap_eV": {"r²SCAN+rVV10": 1.55, "HSE06-D3(BJ)": 1.97}, "band_edges_from_the_vacuum_eV": {"r²SCAN+rVV10": {"highest_filled": -6.47, "lowest_empty": -4.92}, "HSE06-D3(BJ)": {"highest_filled": -6.76, "lowest_empty": -4.78}}, "dipole_e_Å": -1.0}, {"state": "the arriving gas", "is": "an atom of H", "bonded_neighbours_Å": {"H85": "none"}, "hirshfeld_charges_e": {"H85": 0.0}, "moments_muB": {"molecule": 1.0, "H85": 1.0}}, {"state": "the adsorbed complex", "is": "a minimum off the path, the lowest that was found with the gas whole, which may lie at another site", "energy_eV": -0.06, "lengths_Å": {"H85–Cl76": 3.04, "H85–Cl77": 3.13}, "bonded_neighbours_Å": {"Cl76": "Ge52 2.19", "Cl77": "Si53 2.07", "H85": "none"}, "hirshfeld_charges_e": {"Cl76": -0.12, "Cl77": -0.08, "H85": -0.01}, "moments_muB": {"cell": 1.0, "H85": 0.97}, "gap_eV": {"r²SCAN+rVV10": 1.55, "HSE06-D3(BJ)": 1.97}, "dipole_e_Å": -1.02}, {"state": "the surface after the step", "is": "a minimum", "bonded_neighbours_Å": {"Ge45": "Cl84 2.21, Si40 2.40, Si37 2.44, Ge52 2.45"}, "hirshfeld_charges_e": {"Ge45": 0.1}, "moments_muB": {"cell": 1.0, "Ge46": 0.5}, "gap_eV": {"r²SCAN+rVV10": 0.78, "HSE06-D3(BJ)": 1.12}, "band_edges_from_the_vacuum_eV": {"r²SCAN+rVV10": {"highest_filled": -5.92, "lowest_empty": -5.14}, "HSE06-D3(BJ)": {"highest_filled": -6.16, "lowest_empty": -5.04}}, "dipole_e_Å": -0.94, "other_bonds_since_the_reactants": "Ge45–Cl84 formed, and Ge46–Cl84 parted"}, {"state": "the leaving gas", "is": "a molecule of SiHCl₃", "lengths_Å": {"Si53–H85": 1.47}, "stiff_vibrations_per_cm": [2300], "bonded_neighbours_Å": {"Si53": "H85 1.47, Cl83 2.03, Cl81 2.03, Cl77 2.03", "H85": "Si53 1.47"}, "hirshfeld_charges_e": {"Si53": 0.35, "H85": -0.06}, "homo_lumo_gap_eV": {"r²SCAN+rVV10": 7.49, "HSE06-D3(BJ)": 8.24}}]}, "structures": {"about": "Positions in Å of the reacting groups and the atoms that hold them, with the vacuum along +z. The minima and saddles are r²SCAN+rVV10's. The slab is periodic in its plane, so two bonded atoms may be printed a cell apart.", "the surface before the step": "Si37 8.33 5.50 12.55; Si40 11.04 2.84 12.72; Ge45 9.60 4.24 14.25; Ge52 7.53 3.23 15.19; Si53 10.31 4.80 16.64; Cl77 10.67 2.77 16.85; Cl81 8.44 5.27 17.43; Cl83 11.48 5.51 18.18; Cl84 12.57 5.32 15.28", "the surface after the step": "Si37 8.37 5.58 12.45; Si40 11.07 2.68 12.46; Ge45 9.61 4.00 13.82; Ge52 7.70 3.29 15.18; Cl84 11.14 4.51 15.33"}, "notes_on_the_results": {"doubts": ["The layer is crowded, with a Cl of the reacting atom 3.11 Å from another atom's, and the energies include that strain or its relief.", "By the surface after the step, Ge46–Cl84 parted too. The equation doesn't show that, and the energies include it."]}, "run_times": ["search for the lowest product with the learned potential PET-MAD and D3(BJ), 4 runs (82 to 85 atoms): 105 to 379 s each on 16 vCPUs (AMD EPYC, Intel Xeon).", "r²SCAN+rVV10 relaxation in VASP, with the learned potential PET-MAD choosing the steps, 3 runs (80 to 82 atoms): 607 to 644 s each on 16 vCPUs (AMD EPYC).", "r²SCAN+rVV10 single point in VASP, after a rough start in RPBE, 12 runs (80 to 85 atoms): 269 to 677 s each on 32 vCPUs (AMD EPYC, Intel Xeon).", "r²SCAN+rVV10 relaxation of a molecule in VASP, with the learned potential PET-MAD choosing the steps, 4 runs (1 to 5 atoms): 92 to 252 s each on 8 vCPUs (AMD EPYC, Intel Xeon).", "r²SCAN+rVV10 single point of a molecule in VASP, after a rough start in RPBE, 4 runs (1 to 5 atoms): 130 to 275 s each on 8 vCPUs (AMD EPYC).", "r²SCAN+rVV10 relaxation in VASP, with the learned potential PET-MAD choosing the steps, 9 runs (80 to 85 atoms): 414 to 2,579 s each on 32 vCPUs (AMD EPYC, Intel Xeon).", "relaxations with the learned potential PET-MAD and D3(BJ) (84 atoms): 185 s on 8 vCPUs (AMD EPYC).", "search for the step's paths with the learned potential PET-MAD and D3(BJ), 2 runs (85 atoms): 2,853 to 4,626 s each on 16 vCPUs (AMD EPYC, Intel Xeon).", "starts for a second search with the learned potential PET-MAD and D3(BJ), 2 runs (85 atoms): 172 to 331 s each on 8 vCPUs (AMD EPYC).", "searches for saddles and their ends with a learned potential, and not DFT, 2 runs (85 atoms): 59 to 102 s each on one shared H100.", "single points on a second search's paths with the learned potential PET-MAD and D3(BJ) (85 atoms): 79 s on 4 vCPUs (AMD EPYC).", "r²SCAN+rVV10 search for saddles and their ends in VASP, with the learned potential PET-MAD choosing the steps (85 atoms): 36,268 s on 32 vCPUs (AMD EPYC).", "first guesses at the step's saddles with the learned potential PET-MAD and D3(BJ) (85 atoms): 176 s on 16 vCPUs (Intel Xeon).", "relaxations with a learned potential, and not DFT (80 atoms): 12 s on one shared H100.", "checks of the proposed structures with the learned potential PET-MAD and D3(BJ) (85 atoms): 77 s on 8 vCPUs (AMD EPYC).", "rev-vdW-DF2 single point in VASP, after a rough start in RPBE, 4 runs (80 to 85 atoms): 276 to 548 s each on 32 vCPUs (AMD EPYC, Intel Xeon).", "RPBE single point in VASP, after a rough start in RPBE, 4 runs (80 to 85 atoms): 205 to 411 s each on 32 vCPUs (AMD EPYC, Intel Xeon).", "HSE06-D3(BJ) single point in VASP, after a rough start in RPBE, 6 runs (80 to 85 atoms): 849 to 2,275 s each on 32 vCPUs (AMD EPYC, Intel Xeon).", "rev-vdW-DF2 single point of a molecule in VASP, after a rough start in RPBE, 2 runs (1 to 5 atoms): 62 to 72 s each on 8 vCPUs (AMD EPYC, Intel Xeon).", "RPBE single point of a molecule in VASP, after a rough start in RPBE, 2 runs (1 to 5 atoms): 32 to 33 s each on 8 vCPUs (Intel Xeon).", "HSE06-D3(BJ) single point of a molecule in VASP, after a rough start in RPBE, 2 runs (1 to 5 atoms): 42 to 55 s each on 8 vCPUs (AMD EPYC).", "rev-vdW-DF2 single point in VASP, after a rough start in RPBE, 2 runs (84 atoms): 323 to 374 s each on 16 vCPUs (AMD EPYC).", "RPBE single point in VASP, after a rough start in RPBE, 2 runs (84 atoms): 234 to 272 s each on 16 vCPUs (AMD EPYC, Intel Xeon).", "r²SCAN+rVV10 force constants by finite differences in VASP, 5 runs (80 to 85 atoms): 2,079 to 10,916 s each on 32 vCPUs (AMD EPYC, Intel Xeon).", "r²SCAN+rVV10 force constants by finite differences in VASP, 2 runs (1 to 5 atoms): 307 to 809 s each on 8 vCPUs (AMD EPYC).", "search for open lines to the bond with the learned potential PET-MAD and D3(BJ) (85 atoms): 368 s on 16 vCPUs (Intel Xeon).", "r²SCAN+rVV10 search for a direct attack in VASP, with the learned potential PET-MAD choosing the steps, 5 runs (85 atoms): 4,104 to 23,012 s each on 32 vCPUs (AMD EPYC, Intel Xeon)."]}